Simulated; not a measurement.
{"formula": "RbMgF3", "space_group": "P6_3/mmc", "property": "point defect", "of": {"defect": "Al on Mg's site", "site": ["Mg", "4f", "1/3", "2/3", 0.6528]}, "method": {"name": "r²SCAN supercell at one k-point, searched from several starting structures in PBEsol, corrected for its size, and set against HSE06's band edges", "program": "VASP 6.6.1, with our DFT code for the band edges and the permittivity, and pydefect 0.10.1 for the correction"}, "notes": ["Charges from +1 to −1 were calculated, in a supercell of 90 atoms whose images lie 10.1 Å apart. There, at one mean-value k-point, away from Γ, VASP relaxed twelve defect structures with PBEsol, and then, with r²SCAN, the best at each charge that the defect held. A relaxation stops, often at its first step in the second functional, once it is predicted to gain under 4 meV more in the first or 8 meV in the second, and that gain is counted. One that runs out of steps may have up to 50 meV left. The size correction (after Kumagai and Oba) uses a static permittivity of 5.6 to 6.0 by axis. Of two sites it is on the one that is lowest at a charge of +1, by 0.32 eV in PBEsol. Its other charges were started only there, and on another site its levels may differ.", "The remaining notes are on the crystal's structure and ground state.", "The gap of a halide in r²SCAN is typically 25 to 35% too narrow, by our tests."], "caution": "Some of these results are doubtful; see the notes after them.", "values": {"host_band_gap_eV": 9.3, "stable_charges": [1, 0], "further_charges_may_be_stable": true, "transition_levels": [{"charges": "+1/0", "above_valence_band_eV": null, "below_conduction_band_eV": null}], "formation_energy_with_fermi_level_at_valence_band_top_eV": {"+1": -6.06, "0": null, "-1": 11.78}, "formation_energy_with_fermi_level_in_mid_gap_eV": -1.41, "growth_for_these_energies": {"favours_the_defect": "most", "chemical_potentials_from_elements_at_0_K_eV": {"Al": 0.0, "Mg": -0.97}, "in_equilibrium_with": ["elemental Al", "solid Rb₃AlF₆ from OQMD", "solid RbMgAlF₆ from the Materials Project"]}, "unpaired_electrons": {"+1": 0, "0": 1}}, "structure": {"cell": {"a": 5.827, "c": 14.191}, "sites": [["Rb", "2b", 0, 0, 0.25], ["Rb", "4f", "1/3", "2/3", 0.0977], ["Mg", "2a", 0, 0, 0], ["Mg", "4f", "1/3", "2/3", 0.6528], ["F", "6h", 0.5202, 0.0404, 0.25], ["F", "12k", 0.1659, 0.3318, 0.5797]], "relaxed_in": "r²SCAN", "starting_structure": "a calculated one from the Materials Project"}, "ground_state": {"method": "r²SCAN", "program": "our DFT code", "energy_above_hull_meV_per_atom": 0, "magnetic_order": "none"}, "notes_on_the_results": {"notes": ["Aligned by the mean electrostatic potential, HSE06's valence-band top lies 1.10 eV below r²SCAN's, and its conduction-band bottom 0.19 eV above r²SCAN's, whose gap is 8.00 eV with the supercell's settings. Unless it is said below, a deep level stays put while those edges move, so its depth changes by that edge's shift.", "It isn't known whether the defect can turn negative.", "At a charge of +1, it has 6 F at 1.82 to 1.85 Å, where Mg had 6 F at 1.98 to 2.02 Å. At a charge of 0 the defect has the localised electron. 42% of its orbital is on one Al, with 32% in all on three F and 7% on one Rb nearby. The Al's 6 bonds to F, of 1.82 to 1.85 Å, lengthen by between 0.05 and 0.41 Å.", "At a charge of −1 it or the atoms near it can rearrange, but the best such structure that was found misses being stable by 0.54 eV where it comes nearest: it has 4 F at 2.00 to 2.43 Å, where Mg had 6 F at 1.98 to 2.02 Å (of which 2 F are now 2.50 Å away).", "The following capture's numbers are only for information, and aren't settled, since the energy of one of its two charges isn't. At a charge of 0 the defect can capture a hole from the valence-band top, which frees 8.01 eV. The atoms then move, by 4.1 amu^½ Å in mass-weighted distance, and give 3.34 eV to phonons, so the emission peaks at 4.67 eV. Of that relaxation, 0.51 eV is the correction for the cell's size, mostly for the ions' polarisation beyond it. The motion and its forces are only those within the cell. By the forces that set off that motion, the phonons' mean energy is 44 meV, and so the Huang–Rhys factor is 76. That makes the band 0.90 eV wide at half its height in the cold, and 1.09 eV at 300 K. The two states' parabolas cross 1.6 eV up, which is the classical barrier to capture without light. Any error in HSE06's gap passes into these energies.", "At a charge of 0 the electron is loosely trapped. In our tests such ones came out up to 1.1 eV deeper than in HSE06, so that charge's energy and levels aren't settled.", "These numbers aren't settled, and are only for information. With the Fermi level at the valence-band top, the formation energy came out at 1.95 eV at a charge of 0. A localised carrier's energy is from an orbital of the distorted cell without it, and moves with its band edge from r²SCAN to HSE06. Counted from the valence-band top, the runs put the level (+1/0) at 8.01 eV.", "F₂ is taken as no richer than at 1000 K and 1 bar, and all else is at 0 K. With the Fermi level less than 6.06 eV above the valence-band top its energy is below zero, so it would form until it had pushed the Fermi level back.", "Only the nearest neighbours are listed, so longer bonds may be left out. HSE06 often makes so wide a gap too narrow, by a few tenths of an eV or, in the widest, by over 2 eV, so levels may lie further from one edge or both than is given, and one just inside the true gap may be missed. The edges' error also passes into the formation energies of charged states, and of those with a shallow or localised carrier.", "Another form of this crystal is 4 meV per atom lower, so this one may be unstable to a distortion that this supercell can't hold."], "on_the_method": {"known_error": "Twenty donors' levels were 0.15 eV from measured ones on average, but the seven deeper than 0.1 eV were 0.4 off and the worst 1.4; formation energies were 0.5 eV off for Schottky and Frenkel pairs, nearly all in halides, and a like calculation of neutral oxygen vacancies was 0.8 eV off."}}, "run_times": {"this_property": ["Our DFT code, r²SCAN single point (30 atoms, 32 k-points): 17 s on 4 vCPUs (AMD EPYC).", "Our DFT code, HSE06 single point (30 atoms, 32 k-points): 97 s on 16 vCPUs (AMD EPYC).", "Our DFT code, r²SCAN single point with band energies (30 atoms, 50 k-points, bands at 4 k-points): 20 s on 4 vCPUs (AMD EPYC).", "Our DFT code, r²SCAN DFPT Γ-point phonons, permittivity and Born charges with their ground state (30 atoms, 32 k-points, further k-points of its own for the field's response): 47 s on 16 vCPUs (AMD EPYC).", "pydefect, finite-size charge corrections, 15 runs: 2 to 3 s each on 4 vCPUs (AMD EPYC), summing to 35 s.", "Its runs, timed or not, include those on the perfect crystal, and any on an element, but not those behind its hull of competing phases."]}}